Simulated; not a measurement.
{"formula": "Na14LiBa14N6", "space_group": "Fm-3m", "property": "a calculation that gave no result", "of": {"calculation": "the Boltzmann equation for a metal", "settings": {"spin-orbit": false, "functional": "r2SCAN"}}, "method": {"name": "An attempt at harmonic phonons and their coupling to the electrons by linear response in r²SCAN, without spin–orbit coupling, and then at the Boltzmann equation", "program": "dft"}, "structure": {"cell": {"a": 17.907}, "sites": [["Na", "24d", 0, 0.25, 0.25], ["Na", "32f", 0.3272, 0.3272, 0.3272], ["Li", "4a", 0, 0, 0], ["Ba", "24e", 0.2832, 0, 0], ["Ba", "32f", 0.1019, 0.1019, 0.1019], ["N", "24e", 0.1464, 0, 0]], "relaxed_in": "r²SCAN", "starting_structure": "a calculated one from the Materials Project"}, "ground_state": {"method": "r²SCAN", "program": "dft", "energy_above_hull_meV_per_atom": 0, "magnetic_order": "none"}, "notes_on_the_results": {"notes": ["No value is given. The calculation needed more memory than a run is given here."]}, "run_times": {"this_calculation": ["r²SCAN single point (35 atoms, 2×2×2 k-mesh): 24 s on 4 vCPUs (Intel Xeon).", "r²SCAN relaxation, 2 runs (35 atoms): 19 s (3×3×3 k-mesh, 5 steps) and 58 s (4×4×4 k-mesh, 4 steps) on 16 vCPUs (Intel Xeon).", "r²SCAN DFPT electron–phonon coupling with its ground state, Boltzmann resistivity and Eliashberg equations, out of memory (35 atoms, 3×3×3 k-mesh, 1×1×1 q-mesh): 26 s on 60 vCPUs (Intel Xeon).", "Together these used 48 vCPU-minutes."]}}